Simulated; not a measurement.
{"formula": "Y2TiO5", "space_group": "Pnma", "property": "point defect", "of": {"defect": "Ho on Y's site", "site": ["Y", "4c", 0.1158, 0.25, 0.2232]}, "method": {"name": "HSE06 supercell at one k-point, with the atoms held where r²SCAN left them after a search in PBEsol, and corrected for its size, with the 4f electrons of Ho held in the core, as many as Ho³⁺ has", "program": "VASP 6.6.1, with our DFT code for the band gap and the permittivities, and pydefect 0.10.1 for the correction", "known_error": "This sort of defect wasn't checked systematically, but donors' levels deeper than 0.1 eV were 0.3 eV from measured ones on average, and anion vacancies' 0.5 eV; any level at which the 4f shell of Ho gains or loses an electron is missing, and so is any charge that needs one; it binds localised holes less deeply than our study in r²SCAN, by up to 2 eV in the widest gaps."}, "notes": ["An electron that might trap itself beside it wasn't sought. This Ho has no valence electron left to give once the defect's charge is 0, so at +2 the further holes are on the host's atoms, some of which may have formed a new bond. Only the nearest neighbours are listed, so longer bonds may be left out.", "In such a compound of Ti, HSE06's gap may be too wide as well as too narrow, and the levels' depths err with it.", "The remaining notes are on the crystal's structure and ground state.", "In a wide-gap oxide of Ti, V, Nb, Ta, Mo or W, the gap in r²SCAN is typically 0 to 15% below the measured edge of absorption, by our tests."], "caution": "Some of these results are doubtful; see the notes after them.", "structure": {"cell": {"a": 10.34, "b": 3.687, "c": 11.242}, "sites": [["Y", "4c", 0.1158, 0.25, 0.2232], ["Y", "4c", 0.1363, 0.25, 0.5563], ["Ti", "4c", 0.1735, 0.25, 0.8809], ["O", "4c", 0.0063, 0.25, 0.846], ["O", "4c", 0.2248, 0.25, 0.0429], ["O", "4c", 0.256, 0.25, 0.7299], ["O", "4c", 0.2653, 0.25, 0.3836], ["O", "4c", 0.4944, 0.25, 0.1052]], "relaxed_in": "r²SCAN", "starting_structure": "a calculated one from the Materials Project"}, "values": {"host_band_gap_eV": 5.19, "stable_charges": null, "transition_levels": [{"charges": "+3/+2", "above_valence_band_eV": null, "below_conduction_band_eV": null}, {"charges": "+2/+1", "above_valence_band_eV": null, "below_conduction_band_eV": null}, {"charges": "+1/0", "above_valence_band_eV": null, "below_conduction_band_eV": null}]}, "ground_state": {"method": "r²SCAN", "program": "our DFT code", "energy_above_hull_meV_per_atom": 0, "magnetic_order": "none"}, "notes_on_the_results": {"notes": ["Charges from +4 to −2 were calculated, in a supercell of 96 atoms whose images lie 10.3 Å apart. There, at one mean-value k-point, away from Γ, VASP relaxed 23 defect structures with PBEsol, and then, with r²SCAN, the best at each charge that the defect held. A relaxation stops, often at its first step in the second functional, once it is predicted to gain under 4 meV more in the first or 8 meV in the second, and that gain is counted. One that runs out of steps may have up to 50 meV left. The size correction (after Kumagai and Oba) uses a static permittivity of 12.9 to 17.0 by axis. Of two sites it is on the one that is lowest at a charge of 0, by 0.01 eV in PBEsol. Its other charges were started only there, and on another site its levels may differ.", "VASP then ran HSE06 on four of the defect's structures and on the perfect cell, with the atoms held. Those are the states that were stable in r²SCAN or might become so, and the hybrid hasn't tested any other charge. The valence-band top is the perfect cell's highest level, moved by r²SCAN's step from its k-point to the true top, and the gap of 5.2 eV is HSE06's by our DFT code.", "The study in r²SCAN has these doubts. The closed shell at a charge of +2 came out unstable beside a stable open one, from whose structure it wasn't started. So a lower form or spin of it may have been missed, and its energy and levels aren't settled. A hole traps itself beside it by 0.69 eV, and in the perfect crystal by 0.65 eV, so the defect hardly binds it, and the energy and levels at a charge of +1 aren't counted. The hybrid ran only on its structures, so a level beside a charge of +2 and +1 isn't settled here either.", "As the Fermi level rises through the gap, the defect's charge seems to go from +3 to +2, then +1, then 0. (+3/+2) isn't settled, and came out 0.17 eV above the valence-band top and 5.02 eV below the conduction-band bottom. (+2/+1) isn't settled, and came out 0.24 eV above the valence-band top and 4.94 eV below the conduction-band bottom. (+1/0) isn't settled, and came out 0.43 eV above the valence-band top and 4.76 eV below the conduction-band bottom. No negative state was found to be stable in the gap.", "Counting from the valence-band top, the study from r²SCAN's energies, in the same gap, has (+3/+1) unsettled at 0.06 eV; (+1/0) at 0.69 eV. That study's energy at a charge of +1 isn't plain r²SCAN's, whose self-interaction tends to spread a carrier. The trapped hole's energy is taken from its orbital, as calculated in the same structure without that carrier. Not all of that study's levels are settled.", "At a charge of 0, it has 7 O at 2.26 to 2.36 Å, where Y had 7 O at 2.27 to 2.38 Å. At a charge of +1, with one unpaired electron and 74% of the atoms' spin on one O, it has 7 O at 2.20 to 2.39 Å, where Y had 7 O at 2.27 to 2.38 Å. At a charge of +2, it has 7 O at 2.16 to 2.57 Å, where Y had 7 O at 2.27 to 2.38 Å, and lies 0.4 Å off the site, and one O atom has moved 1.2 Å off its site. At a charge of +3, with one unpaired electron and 73% of the atoms' spin on two O, it has 7 O at 2.12 to 2.52 Å, where Y had 7 O at 2.27 to 2.38 Å, and lies 0.4 Å off the site, and one O atom has moved 1.1 Å off its site.", "At a charge of +3, HSE06 leaves a force of 1.9 eV/Å, net of any in the perfect cell, on an atom, so that state might gain up to some tenths of an eV by relaxing. With self-interaction taken out, the study in r²SCAN traps a hole 0.69 eV from the valence-band top, at a charge of +1. Methods can differ by half an eV or more on such a carrier, even on one structure.", "The 4f electrons of Ho are held in the core, so any band edge, level or trapping that they would bring is left out. That near the valence-band top, and at so high a charge, (+3/+2) and (+2/+1) may not lie in the gap at all, given the error of the correction for the cell's size."]}, "run_times": {"this_property": ["Our DFT code, r²SCAN single point (32 atoms, 24 k-points): 18 s on 4 vCPUs (AMD EPYC).", "Our DFT code, HSE06 single point with band energies (32 atoms, 12 k-points, bands at 3 k-points): 1.8 min on 16 vCPUs (AMD EPYC).", "Our DFT code, r²SCAN single point with band energies (32 atoms, 48 k-points, bands at 4 k-points): 40 s on 4 vCPUs (AMD EPYC).", "Our DFT code, r²SCAN DFPT Γ-point phonons, permittivity and Born charges with their ground state (32 atoms, 24 k-points, further k-points of its own for the field's response): 83 s on 16 vCPUs (AMD EPYC).", "pydefect, finite-size charge corrections, 32 runs: 2 to 6 s each on 4 vCPUs, summing to 1.7 min.", "Its runs, timed or not, include those on the perfect crystal, and the semilocal search for the defect's structures."]}}